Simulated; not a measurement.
{"formula": "KLi2PS4", "space_group": "I-42m", "property": "spin–orbit splittings at the band edges", "method": {"name": "r²SCAN with spin–orbit coupling", "program": "dft", "known_error": "In our tests on 11 semiconductors with no atom heavier than tellurium, r²SCAN's split-off energies were typically 5% under the measured ones (in Carrier and Wei, arXiv:cond-mat/0403409), while its gaps are usually too narrow, and its spin splittings have had only one test against measurement (Sakano et al., arXiv:1205.3005)."}, "notes": ["The bands, and so the gap, were made self-consistent with spin–orbit coupling, with no atom moved.", "Coordinates of k are in the reciprocal axes of the conventional cell.", "The remaining notes are on the crystal's structure and ground state.", "The gap in r²SCAN is typically 20 to 30% too narrow, by our tests."], "structure": {"cell": {"a": 6.496, "c": 8.127}, "sites": [["K", "2a", 0, 0, 0], ["Li", "4d", 0, 0.5, 0.25], ["P", "2b", 0, 0, 0.5], ["S", "8i", 0.1833, 0.1833, 0.3557]], "relaxed_in": "r²SCAN", "starting_structure": "a calculated one, made by putting other elements into a structure from the Materials Project or the Crystallography Open Database and relaxing it with the learned potential PET-OMat"}, "values": {"r²SCAN_gap_without_the_coupling_eV": 2.81, "r²SCAN_gap_with_the_coupling_eV": 2.8, "valence_top_at": "near k = (0.04, 0.04, 1)", "conduction_bottom_at": "zone-boundary point k = (0, 0, 1)", "valence_spin_splitting_meV": 14, "conduction_spin_splitting_meV": 0, "conduction_spin_splitting_coefficient_α_eV_Å": "under 0.05"}, "ground_state": {"method": "r²SCAN", "program": "dft", "energy_above_hull_meV_per_atom": 0, "magnetic_order": "none"}, "notes_on_the_results": {"notes": ["Without the coupling, neither edge is a threefold level that lies clear of the other bands, so no split-off energy is given.", "Spins at the valence edge: the band's two branches lie 14 meV apart. The edge lies 0.057 Å⁻¹ from the zone-boundary point k = (0, 0, 1), where time reversal makes them meet, and 8.9 meV higher than the band there. The mean of the two branches is higher at the edge too, and without the coupling the edge already lies 0.07 Å⁻¹ from that point. So it has been moved by something besides the splitting, and no linear coefficient describes it. Close to that point the band's branches part by 2αk, with α of 0.22 eV Å across [0 0 1] and next to nothing along it, which doesn't count as the edge's.", "Spins at the conduction edge: the band's two branches lie within 1 meV of each other. Near the zone-boundary point k = (0, 0, 1) they have no splitting that is linear in k, or one with a coefficient under 0.05 eV Å."]}, "run_times": {"this_property": ["r²SCAN+SOC single point with band energies (8 atoms, 75 k-points, with a search for the band edges over many further k-points): 11 s on 16 vCPUs (AMD EPYC)."]}}